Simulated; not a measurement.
{"formula": "YAlTe2", "space_group": "Pm", "property": "piezoelectric response", "method": {"name": "r²SCAN+rVV10, from the Berry phases and stresses of strained cells, the Born charges and the vibrations at Γ, at 0 K, with the response to a field in r²SCAN", "program": "dft", "known_error": "In our tests of r²SCAN on three crystals like wurtzite, d₃₃ was 2 to 20% from the measured one, and a soft crystal's coefficients, or those whose electrons' and atoms' parts largely cancel, can be much further off."}, "notes": ["The coefficients are the independent ones of one domain, in Voigt's notation, with x along a and y in the plane of a and b. e is for a held strain, and d for a free crystal. Both change sign in the inverted crystal.", "The values leave out spin–orbit coupling."], "caution": "Some of these results are doubtful; see the notes after them.", "structure": {"cell": {"a": 4.261, "b": 4.252, "c": 6.21, "beta": 109.81}, "sites": [["Y", "1a", 0, 0, 0], ["Al", "1b", 0.2663, 0.5, 0.384], ["Te", "1a", 0.715, 0, 0.4076], ["Te", "1b", 0.4199, 0.5, 0.8376]], "relaxed_in": "r²SCAN+rVV10", "starting_structure": "a calculated one from the Alexandria database"}, "values": {"largest_longitudinal_e_C_per_m2": null, "largest_longitudinal_d_pC_per_N": null, "largest_shear_d_pC_per_N": null, "size_of_hydrostatic_d_pC_per_N": null, "largest_longitudinal_g_mV_m_per_N": null, "largest_thickness_coupling_k2_percent": null, "largest_shear_thickness_coupling_k2_percent": null, "largest_clamped_film_e31f_C_per_m2": null, "largest_harvesting_figure_GPa": null, "e_C_per_m2": null, "d_pC_per_N": null}, "ground_state": {"method": "r²SCAN+rVV10", "program": "dft", "energy_above_hull_meV_per_atom": 85, "magnetic_order": "none"}, "notes_on_the_results": {"notes": ["Those differ slightly, which adds to the error of any difference between the runs, and can by itself fail a check.", "The numbers that follow are only as calculated, and are too unsure to count as results. In r²SCAN+rVV10 the gap is only 0.08 eV, under our limit of 0.1 eV, below which the response to a field may not be converged.", "Piezoelectric stress coefficients, with x along a and y in the plane of a and b: e₁₁ = 1.79, e₁₂ = 0.03, e₁₃ = −0.22, e₁₅ = 0.20, e₂₄ = −1.17, e₂₆ = −0.04, e₃₁ = −0.26, e₃₂ = −0.22, e₃₃ = 1.01 and e₃₅ = −0.13 C/m².", "Elastic constants, with the atoms free and no field: C₁₁ = 84.7, C₁₂ = 40.6, C₁₃ = 36.6, C₂₂ = 103, C₂₃ = 36.8, C₃₃ = 93.9, C₄₄ = 40.7, C₅₅ = 42.3, C₆₆ = 60.2, C₁₅ = −4.1, C₂₅ = −1.3, C₃₅ = −3.9 and C₄₆ = 2.1 GPa.", "The longitudinal e is largest in size along a, at +1.79 C/m². Of that, +0.06 comes from the electrons with the atoms held, and +1.73 from the atoms' shifts.", "A plate's most nearly longitudinal thickness vibration has a coupling k² of up to 9.3%, with the plate's normal along (x, y, z) = (1.00, 0.00, 0.07). Along it, the static permittivity with the cell held is 42.0, and the stiffness against stretching is 84 GPa. A shear thickness vibration's k² is up to 15.9%, with the normal along (x, y, z) = (−0.76, 0.00, 0.65). Its motion is along (x, y, z) = (0.69, 0.00, 0.73), with an e of 1.21 C/m² in size and a stiffness at zero field of 26.4 GPa. The static permittivity along that normal is 33.3.", "In a film that its substrate holds in the plane, the transverse coefficient e₃₁,f, which is the charge on its faces for a stretch in the plane, is up to 1.46 C/m² in size, with the film's normal along (x, y, z) = (−0.07, 0.82, 0.57). With that normal, e₃₁,f is +1.46 C/m² for a stretch along (x, y, z) = (−0.06, −0.57, 0.82), against 0.00 for one across that. Of the +1.46, +0.64 comes from the electrons with the atoms held, and +0.82 from the atoms' shifts. The harvesting figure e₃₁,f²/ε is up to 6.5 GPa, with the normal along (x, y, z) = (−0.37, 0.10, 0.92), where e₃₁,f is 1.20 C/m² in size and the film's relative permittivity is 25.2.", "In size, the largest longitudinal d is 29.7 pC/N, along a. The largest voltage coefficient g of a plate with electrodes on its faces, which is d over the free crystal's permittivity, both along its normal, is 88.1 mV m/N, along (x, y, z) = (−0.08, 0.00, 1.00). The largest shear coefficient of any cut is 46.3 pC/N in size, with the field along (x, y, z) = (−0.78, 0.00, 0.63), and the shear in a plane that contains the field. The hydrostatic coefficient, which is the polarisation that an equal pressure on all sides gives, is 11.9 pC/N in size.", "A run warned that its k-mesh is coarse for the Berry phase, since the states at two neighbouring points overlap by only 0.70. So e and the figures that follow from it may be off, by an amount that we haven't tested.", "The remaining notes are on the crystal's structure and ground state.", "In r²SCAN+rVV10, a gap as narrow as this crystal's is often half the real one, or less."]}, "run_times": {"this_property": ["r²SCAN+rVV10 finite-difference Γ-point phonons with their ground state (4 atoms, 350 k-points): 96 s on 16 vCPUs (Intel Xeon).", "r²SCAN DFPT permittivity and Born charges with their ground state (4 atoms, 350 k-points, 2,790-point k-mesh for the density and further k-points of its own for the field's response): 4.7 min on 16 vCPUs (Intel Xeon).", "r²SCAN+rVV10 single point with Berry-phase polarisation, 3 runs (4 atoms, 968 k-points): 31 to 36 s each on 4 vCPUs (Intel Xeon), summing to 99 s.", "r²SCAN+rVV10 single point with Berry-phase polarisation, 3 runs (4 atoms, 968 k-points): 17 to 37 s each on 16 vCPUs (Intel Xeon), summing to 74 s.", "r²SCAN+rVV10 single point with Berry-phase polarisation, 2 runs (4 atoms, 968 k-points): 79 s to 2.5 min each on 4 vCPUs (Intel Xeon).", "r²SCAN+rVV10 single point with Berry-phase polarisation (4 atoms, 968 k-points): 34 s on 16 vCPUs (Intel Xeon).", "Together these used 2.5 vCPU-hours."]}}